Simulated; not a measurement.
{"material": "amorphous SiO₂/largely crystalline HfO₂ with an oxide layer of 50% Ac and 50% Tl, at 3.6×10¹⁴ cations/cm²", "family": "thinner and thicker dipole layers between amorphous silica and largely crystalline hafnia", "design": {"dopant": "Ac", "codopant": "Tl", "share": 50, "cations": 4}, "added_cations_1e14_per_cm2": {"Ac": 1.81, "Tl": 1.81}, "method": "Learned potentials made this structure. NEP89 quenched the two films, and PET-MAD relaxed them, and then, with every mass set to 25 u, melted the middle of the stack at 5000 K, held it at 3200 K for 4.5 ps, cooled it to 1400 K in 9 ps and then to 100 K, and relaxed it. r²SCAN at 500 eV (PAW, Γ point, dipole correction) then relaxed it for up to 12 steps, towards 0.12 eV/Å. Atoms tagged 0 stayed where the potentials put them, and those tagged 2 moved as one body. The undoped stacks' and crystalline oxides' values were calculated beforehand in the DFT code, with the same PAW files. A threshold shift is the vacuum step of a blank, which is the same stack with a layer of HfO₂, less this stack's. The blank's layer has as many cations as this one. What HSE06 adds to the blank is taken from a blank with eight. No cell was tested for whether bonds still join the silica to the hafnia.", "check_against_measurements": "At this dose the method failed its check. With La, Al and Y, mean shifts from the blank were 0.165 V off, where predicting no shift gives 0.166, though the three came out in the measured order. From the stack with no layer, which wasn't the check's zero, they were 0.05 V off. The measured values were interpolated or scaled from other doses, and the other elements and quantities are unchecked at this one. No measured shift was compared for Ac. No measured shift was compared for Tl.", "limits": "There is no silicon channel, gate metal or fixed charge, and the layer was put at the interface by hand. The potentials have no explicit long-range electrostatics. PET-MAD's energies favour large dipoles more than r²SCAN's do, so it probably exaggerates differences between layers. The slab's free faces can set its gap. The melt's height is fixed by an assumed volume for each oxide, which the added thickness mostly repeats.", "note": "This is one small glass. Its step scatters from glass to glass by 0.6 to 1.2 V, depending on the layer, so only the mean of many is a prediction. A state's shares are as the DFT code divides it among the atoms, and another division would give other shares.", "zero_of_the_shifts": "The blank only adds HfO₂ to HfO₂, which should shift nothing, yet its vacuum step lies 0.21 ± 0.05 V from that of the stack with no layer, for an unknown cause. So the zero of these shifts is unsure by about that much, and those from the blank were mostly more negative than the measured ones.", "threshold_shift_of_all_cells_V": {"mean": -0.551, "standard_error": 0.073, "cells": 127, "mean_from_the_stack_with_no_layer": -0.332}, "r2SCAN": {"vacuum_step_hafnia_less_silica_eV": 0.703, "slab_gap_eV": 3.574, "highest_filled_state_shares": {"O": 0.95, "Si": 0.0, "Hf": 0.05, "Ac": 0.0, "Tl": 0.0}, "lowest_empty_state_shares": {"O": 0.72, "Si": 0.27, "Hf": 0.0, "Ac": 0.0, "Tl": 0.01}, "threshold_shift_V": -2.49, "largest_force_left_eV_per_angstrom": 0.119, "dopants": {"Ac": {"effective_coordination_number": 4.7, "oxygen_bond_angstrom": 2.453, "share_of_its_oxygens_on_Si": 0.44, "share_of_its_oxygens_on_Hf": 0.67}, "Tl": {"effective_coordination_number": 3.41, "oxygen_bond_angstrom": 2.651, "share_of_its_oxygens_on_Si": 0.33, "share_of_its_oxygens_on_Hf": 0.78}}, "Si_O_Si_bridges": 44, "oxygens_on_one_Si": 7, "O_O_bonds": 0}, "structure_from_the_learned_potentials": {"cell_angstrom": [10.5, 10.5, 28.0], "elements": "O O O O O Si Si O Si Si Si Si O O O O O O Si O O O Si O Si Si O Si Si O O O O O O Si O O O O Si O O O O Si Si Si O O O Si Si Si O O O O O O O Si O O O Si O O Si Si O O Hf O O O Hf Hf O O O O Hf O O Hf O O Hf O Hf O O O Hf O O O O O Hf Hf O O O O O O O Hf O O O O O O O Hf Hf Hf Hf O O O O O Hf O O Hf Hf O O Hf Hf O O Hf Hf O Hf Hf O O Ac O Tl O O Tl Ac O", "tags": "00011101110100101100001110110011101000110001010010101100001001111000111112211211212111211122221112222112222221121112112221112222221211211211122111111111", "positions_angstrom": [[0.65, 7.372, 8.68], [7.923, 1.244, 8.909], [8.606, 9.774, 5.896], [1.708, 2.961, 12.387], [3.43, 9.395, 9.918], [7.305, 7.45, 9.89], [7.054, 9.508, 6.338], [7.008, 6.467, 11.097], [7.904, 2.837, 9.261], [6.017, 5.378, 11.745], [3.577, 5.791, 7.271], [4.898, 9.377, 10.659], [9.646, 9.429, 8.203], [1.666, 3.479, 5.344], [8.806, 8.048, 10.151], [0.365, 2.667, 7.442], [10.075, 4.621, 12.218], [2.119, 5.339, 11.397], [6.63, 6.561, 7.074], [2.725, 1.775, 6.965], [2.504, 6.864, 6.671], [7.392, 6.573, 8.518], [2.708, 2.274, 11.332], [2.22, 0.746, 11.292], [7.472, 1.75, 13.83], [6.426, 0.661, 8.646], [5.581, 0.48, 10.11], [8.741, 3.676, 11.994], [10.016, 9.482, 6.635], [9.395, 3.806, 5.571], [8.934, 3.225, 10.426], [8.783, 2.494, 13.095], [5.992, 8.436, 9.929], [0.58, 0.2, 6.452], [6.576, 1.527, 12.423], [1.262, 1.297, 7.455], [8.175, 3.65, 7.884], [7.003, 2.709, 5.644], [6.382, 2.862, 10.001], [4.735, 5.03, 10.706], [0.353, 3.848, 6.295], [1.536, 0.612, 8.884], [5.041, 6.431, 7.362], [4.283, 2.252, 11.734], [3.737, 4.37, 6.525], [1.461, 3.665, 15.259], [5.783, 1.675, 5.954], [3.136, 2.977, 5.96], [7.686, 0.235, 14.3], [4.432, 2.27, 5.227], [3.394, 9.437, 18.776], [7.929, 3.869, 6.297], [3.172, 4.832, 10.196], [1.989, 10.175, 10.11], [6.676, 9.743, 7.911], [6.801, 7.912, 6.169], [5.627, 1.62, 7.588], [6.175, 0.134, 5.512], [5.377, 5.847, 13.102], [0.434, 5.36, 6.912], [0.163, 8.031, 6.218], [10.186, 8.48, 9.394], [0.722, 9.209, 10.428], [7.209, 4.267, 12.112], [4.906, 9.382, 12.208], [0.928, 6.899, 7.125], [2.892, 5.455, 8.702], [7.207, 5.324, 6.187], [5.728, 1.904, 11.16], [1.185, 4.505, 12.476], [2.764, 3.241, 10.019], [1.479, 4.855, 14.054], [10.29, 2.682, 17.366], [1.63, 0.244, 20.76], [10.374, 8.35, 22.77], [8.666, 1.376, 17.072], [6.964, 7.874, 17.387], [3.377, 1.661, 21.244], [3.291, 4.121, 18.601], [10.345, 1.412, 19.068], [6.879, 0.291, 22.715], [10.388, 9.404, 19.009], [10.375, 6.91, 21.247], [8.714, 9.109, 17.075], [5.181, 3.914, 16.924], [8.611, 5.2, 18.644], [5.126, 8.024, 20.957], [5.069, 6.565, 17.211], [1.646, 0.092, 18.636], [5.24, 9.145, 17.036], [5.127, 9.497, 22.345], [8.638, 5.496, 20.761], [3.376, 0.292, 22.717], [8.623, 8.022, 20.959], [3.529, 2.56, 17.317], [3.468, 1.418, 19.094], [8.608, 3.903, 16.992], [6.873, 8.35, 22.773], [5.126, 2.776, 20.953], [6.878, 5.54, 22.716], [5.127, 4.247, 22.344], [1.597, 5.342, 18.614], [1.227, 4.28, 16.76], [10.379, 5.541, 22.72], [3.377, 5.542, 22.718], [3.377, 8.352, 22.771], [8.638, 0.244, 20.761], [1.629, 5.494, 20.761], [10.379, 0.29, 22.718], [10.406, 8.002, 17.598], [10.384, 4.115, 18.864], [8.627, 2.773, 20.958], [3.335, 6.644, 19.094], [1.678, 1.602, 17.257], [0.234, 2.638, 15.217], [1.626, 8.023, 20.96], [1.519, 9.243, 17.06], [3.318, 7.99, 17.312], [3.375, 6.912, 21.246], [6.874, 6.911, 21.247], [1.627, 9.497, 22.346], [1.602, 6.766, 17.174], [6.892, 6.601, 19.07], [6.863, 4.076, 18.774], [5.131, 0.248, 20.76], [10.379, 3.1, 22.768], [8.627, 9.496, 22.346], [6.875, 3.101, 22.77], [1.63, 2.773, 20.957], [1.629, 4.246, 22.346], [8.621, 0.035, 18.628], [3.379, 3.1, 22.77], [8.744, 6.611, 17.184], [5.126, 5.212, 18.661], [6.876, 1.663, 21.245], [10.404, 6.658, 19.141], [6.847, 2.649, 15.008], [8.63, 4.246, 22.345], [5.192, 10.499, 18.63], [6.886, 1.412, 18.996], [6.919, 2.663, 17.181], [10.378, 1.66, 21.244], [5.128, 5.497, 20.759], [6.923, 9.362, 18.878], [5.576, 9.338, 14.569], [3.02, 3.197, 15.336], [8.44, 5.688, 14.851], [6.796, 7.579, 15.357], [5.132, 1.329, 17.036], [10.171, 0.062, 14.738], [4.318, 5.528, 15.081], [3.663, 7.806, 15.304]]}, "structure_after_r2SCAN": {"cell_angstrom": [10.5, 10.5, 28.0], "elements": "O O O O O Si Si O Si Si Si Si O O O O O O Si O O O Si O Si Si O Si Si O O O O O O Si O O O O Si O O O O Si Si Si O O O Si Si Si O O O O O O O Si O O O Si O O Si Si O O Hf O O O Hf Hf O O O O Hf O O Hf O O Hf O Hf O O O Hf O O O O O Hf Hf O O O O O O O Hf O O O O O O O Hf Hf Hf Hf O O O O O Hf O O Hf Hf O O Hf Hf O O Hf Hf O Hf Hf O O Ac O Tl O O Tl Ac O", "tags": "00011101110100101100001110110011101000110001010010101100001001111000111112211211212111211122221112222112222221121112112221112222221211211211122111111111", "positions_angstrom": [[0.65, 7.372, 8.68], [7.923, 1.244, 8.909], [8.606, 9.774, 5.896], [1.752, 2.994, 12.342], [3.449, 9.396, 9.852], [7.326, 7.464, 9.89], [7.054, 9.508, 6.338], [7.076, 6.484, 11.093], [7.92, 2.836, 9.27], [6.08, 5.375, 11.699], [3.577, 5.791, 7.271], [4.9, 9.386, 10.636], [9.646, 9.429, 8.203], [1.666, 3.479, 5.344], [8.824, 8.068, 10.139], [0.365, 2.667, 7.442], [10.159, 4.688, 12.12], [2.196, 5.35, 11.333], [6.63, 6.561, 7.074], [2.725, 1.775, 6.965], [2.504, 6.864, 6.671], [7.392, 6.573, 8.518], [2.785, 2.287, 11.34], [2.3, 0.758, 11.266], [7.646, 1.821, 13.811], [6.426, 0.661, 8.646], [5.597, 0.487, 10.106], [8.833, 3.731, 11.939], [10.016, 9.482, 6.635], [9.395, 3.806, 5.571], [8.998, 3.242, 10.371], [8.918, 2.536, 13.008], [6.008, 8.441, 9.926], [0.58, 0.2, 6.452], [6.674, 1.518, 12.431], [1.262, 1.297, 7.455], [8.175, 3.65, 7.884], [7.003, 2.709, 5.644], [6.408, 2.848, 10.004], [4.826, 5.04, 10.604], [0.353, 3.848, 6.295], [1.536, 0.612, 8.884], [5.041, 6.431, 7.362], [4.351, 2.253, 11.785], [3.737, 4.37, 6.525], [1.64, 3.804, 15.212], [5.783, 1.675, 5.954], [3.136, 2.977, 5.96], [7.905, 0.325, 14.287], [4.432, 2.27, 5.227], [3.626, 9.652, 18.759], [7.929, 3.869, 6.297], [3.251, 4.823, 10.175], [2.023, 10.183, 10.106], [6.676, 9.743, 7.911], [6.801, 7.912, 6.169], [5.627, 1.62, 7.588], [6.175, 0.134, 5.512], [5.389, 5.845, 13.012], [0.434, 5.36, 6.912], [0.163, 8.031, 6.218], [10.206, 8.494, 9.404], [0.752, 9.221, 10.422], [7.283, 4.273, 12.035], [4.866, 9.456, 12.174], [0.928, 6.899, 7.125], [2.892, 5.455, 8.702], [7.207, 5.324, 6.187], [5.792, 1.9, 11.199], [1.257, 4.55, 12.432], [2.883, 3.22, 10.002], [1.584, 4.959, 13.973], [10.5, 2.867, 17.324], [1.866, 0.449, 20.705], [10.61, 8.554, 22.715], [8.894, 1.55, 17.017], [7.184, 8.062, 17.334], [3.613, 1.866, 21.188], [3.504, 4.332, 18.515], [10.573, 1.605, 19.01], [7.115, 0.496, 22.66], [10.623, 9.594, 18.962], [10.611, 7.114, 21.191], [8.953, 9.294, 17.029], [5.407, 4.098, 16.882], [8.84, 5.395, 18.59], [5.362, 8.229, 20.901], [5.284, 6.769, 17.2], [1.873, 0.295, 18.591], [5.459, 9.332, 17.015], [5.363, 9.702, 22.29], [8.874, 5.7, 20.706], [3.612, 0.497, 22.661], [8.859, 8.226, 20.904], [3.758, 2.747, 17.261], [3.709, 1.635, 19.033], [8.822, 4.092, 16.938], [7.109, 8.555, 22.718], [5.362, 2.98, 20.898], [7.114, 5.745, 22.66], [5.363, 4.452, 22.288], [1.814, 5.532, 18.564], [1.414, 4.469, 16.687], [10.615, 5.746, 22.665], [3.613, 5.747, 22.663], [3.613, 8.556, 22.716], [8.874, 0.449, 20.706], [1.865, 5.699, 20.706], [10.615, 0.494, 22.663], [10.644, 8.197, 17.551], [10.61, 4.307, 18.81], [8.863, 2.978, 20.903], [3.556, 6.845, 19.054], [1.905, 1.798, 17.212], [0.423, 2.768, 15.175], [1.862, 8.227, 20.904], [1.761, 9.44, 17.035], [3.55, 8.193, 17.321], [3.611, 7.117, 21.19], [7.11, 7.116, 21.191], [1.863, 9.702, 22.29], [1.845, 6.945, 17.119], [7.132, 6.795, 19.009], [7.093, 4.269, 18.725], [5.367, 0.453, 20.705], [10.614, 3.305, 22.712], [8.863, 9.701, 22.29], [7.111, 3.306, 22.714], [1.865, 2.977, 20.901], [1.865, 4.451, 22.29], [8.854, 0.215, 18.579], [3.615, 3.305, 22.715], [8.981, 6.794, 17.114], [5.357, 5.398, 18.624], [7.112, 1.868, 21.19], [10.628, 6.856, 19.081], [7.06, 2.771, 14.958], [8.866, 4.451, 22.29], [5.424, 10.703, 18.582], [7.116, 1.61, 18.932], [7.144, 2.844, 17.139], [10.614, 1.864, 21.188], [5.364, 5.702, 20.704], [7.156, 9.557, 18.822], [5.664, 9.52, 14.549], [3.207, 3.365, 15.272], [8.624, 5.924, 14.812], [6.95, 7.725, 15.314], [5.353, 1.512, 16.969], [10.358, 0.193, 14.776], [4.482, 5.723, 15.108], [3.836, 8.023, 15.302]]}, "run_times": ["melt and quench of 2 cells with the learned potential PET-MAD, 64 runs (152 atoms): 2,760 to 8,044 s each on 4 vCPUs (AMD EPYC).", "r²SCAN relaxation, 127 runs (152 atoms): 263 to 1,882 s each on 16 vCPUs (AMD EPYC, Intel Xeon).", "HSE06 single point, 4 runs (152 atoms): 665 to 1,235 s each on 16 vCPUs (AMD EPYC, Intel Xeon)."]}